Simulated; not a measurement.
{"formula": "Ag2TeSe2S", "space_group": "Cc", "property": "Bader charges", "method": {"name": "r²SCAN+rVV10, with Bader's analysis of the density", "program": "our DFT code", "known_error": "In our tests on over 100 crystals, our DFT code's and VASP's mean charges of an element differed by 0.01 e in the median, and by about 0.3 e at most, in perchlorates, where our DFT code's match a calculation with all the electrons."}, "notes": ["A Bader charge is not an oxidation state: in a salt it's usually smaller, and in an alloy it also counts how the atoms share the space.", "Our own script averages the atoms' charges, and gives any maximum of the density on a bond between two like atoms of a non-metal or metalloid to those atoms.", "The values leave out spin–orbit coupling.", "The remaining notes are on the crystal's structure and ground state.", "r²SCAN+rVV10 puts Cu's and Ag's filled d levels too high, so such a compound's gap is typically 0.6 to 1.1 eV too narrow, and can close."], "caution": "The crystal's structure or ground state is in some doubt; see the notes after the results.", "structure": {"cell": {"a": 6.983, "b": 11.809, "c": 7.485, "beta": 113.1}, "sites": [["Ag", "4a", 0, 0.0753, 0], ["Ag", "4a", 0.0238, 0.2635, 0.5099], ["Te", "4a", 0.4996, 0.0958, 0.4971], ["Se", "4a", 0.2488, 0.3889, 0.8168], ["Se", "4a", 0.2507, 0.0569, 0.7851], ["S", "4a", 0.2896, 0.2554, 0.3453]], "relaxed_in": "r²SCAN+rVV10", "starting_structure": "a calculated one from the Open Quantum Materials Database"}, "values": {"mean_charges_e": {"Ag": 0.39, "Te": 0.94, "Se": -0.51, "S": -0.69}, "mean_basin_volumes_Å3": {"Ag": 20.7, "Te": 23.7, "Se": 26.4, "S": 24.0}}, "ground_state": {"method": "r²SCAN+rVV10", "program": "our DFT code", "energy_above_hull_meV_per_atom": 3, "magnetic_order": "none"}, "notes_on_the_results": {"notes": ["The remaining notes are on the crystal's structure and ground state.", "The crystal's relaxation moved far from the starting structure."]}, "run_times": {"this_property": ["Our DFT code, r²SCAN+rVV10 single point with Bader charges (12 atoms, 135 k-points): 21 s on 16 vCPUs (AMD EPYC)."]}}